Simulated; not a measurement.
{"formula": "C18H22N2O4", "space_group": "P-1", "property": "Bader charges", "method": {"name": "r²SCAN+rVV10, with Bader's analysis of the density", "program": "our DFT code", "known_error": "In our tests on over 100 crystals, our DFT code's and VASP's mean charges of an element differed by 0.01 e in the median, and by about 0.3 e at most, in perchlorates, where our DFT code's match a calculation with all the electrons."}, "notes": ["Sites are numbered by element in the order of the structure's list, and are given only where an element's atoms differ by 0.05 e or more.", "A Bader charge is not an oxidation state: in a salt it's usually smaller, and in an alloy it also counts how the atoms share the space.", "Our own script averages the atoms' charges, and gives any maximum of the density on a bond between two like atoms of a non-metal or metalloid to those atoms.", "The remaining notes are on the crystal's structure and ground state.", "In a crystal of molecules, the gap in r²SCAN+rVV10 was typically 35 to 45% narrower than by G₀W₀ in our tests."], "structure": {"cell": {"a": 7.146, "b": 6.985, "c": 8.514, "alpha": 92.52, "beta": 92.26, "gamma": 114.43}, "sites": [["C", "2i", 0.0163, 0.2688, 0.0049], ["C", "2i", 0.0655, 0.5733, 0.4408], ["C", "2i", 0.0893, 0.1249, 0.281], ["C", "2i", 0.1409, 0.8641, 0.9102], ["C", "2i", 0.2214, 0.3339, 0.0615], ["C", "2i", 0.2558, 0.2579, 0.2031], ["C", "2i", 0.2932, 0.6518, 0.4868], ["C", "2i", 0.3915, 0.4765, 0.9676], ["C", "2i", 0.4341, 0.779, 0.3668], ["H", "2i", 0.0227, 0.6831, 0.1065], ["H", "2i", 0.0243, 0.7072, 0.4311], ["H", "2i", 0.032, 0.4914, 0.3235], ["H", "2i", 0.1149, 0.0641, 0.3907], ["H", "2i", 0.301, 0.9197, 0.9527], ["H", "2i", 0.2723, 0.0762, 0.675], ["H", "2i", 0.3327, 0.5192, 0.5095], ["H", "2i", 0.3333, 0.7504, 0.5976], ["H", "2i", 0.3658, 0.4049, 0.847], ["H", "2i", 0.3731, 0.6241, 0.9597], ["H", "2i", 0.4093, 0.2972, 0.254], ["O", "2i", 0.3702, 0.1718, 0.5923], ["O", "2i", 0.3763, 0.831, 0.2455], ["N", "2i", 0.1054, 0.9345, 0.7732]], "relaxed_in": "r²SCAN+rVV10", "starting_structure": "a measured one from the Crystallography Open Database"}, "values": {"mean_charges_e": {"C": 0.3, "H": 0.1, "O": -1.26, "N": -1.36}, "charges_of_unlike_sites_e": {"C1": -0.02, "C2": 0.04, "C3": 0.55, "C4": 0.52, "C5": -0.01, "C6": -0.02, "C7": -0.01, "C8": 0.02, "C9": 1.66, "H1": 0.1, "H2": 0.0, "H3": 0.0, "H4": 0.09, "H5": 0.09, "H6": 0.63, "H7": 0.04, "H8": 0.04, "H9": 0.04, "H10": 0.04, "H11": 0.07}, "mean_basin_volumes_Å3": {"C": 8.7, "H": 6.0, "O": 17.5, "N": 13.9}}, "ground_state": {"method": "r²SCAN+rVV10", "program": "our DFT code", "energy_above_hull_meV_per_atom": 138, "magnetic_order": "none"}, "notes_on_the_results": {"notes": ["The remaining notes are on the crystal's structure and ground state.", "Its volume ends 8% smaller than in the measured structure from which it began. The calculation leaves out thermal and zero-point expansion."]}, "run_times": {"this_property": ["Our DFT code, r²SCAN+rVV10 single point with Bader charges (46 atoms, 120 k-points): 23 s on 16 vCPUs (AMD EPYC)."]}}